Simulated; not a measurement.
{"formula": "Ti3Pd2Zn3", "space_group": "Immm", "property": "Bader charges", "method": {"name": "r²SCAN, with Bader's analysis of the density", "program": "our DFT code", "known_error": "In our tests on over 100 crystals, our DFT code's and VASP's mean charges of an element differed by 0.01 e in the median, and by about 0.3 e at most, in perchlorates, where our DFT code's match a calculation with all the electrons."}, "notes": ["Sites are numbered by element in the order of the structure's list, and are given only where an element's atoms differ by 0.05 e or more.", "A Bader charge is not an oxidation state: in a salt it's usually smaller, and in an alloy it also counts how the atoms share the space.", "Our own script averages the atoms' charges, and gives any maximum of the density on a bond between two like atoms of a non-metal or metalloid to those atoms.", "Electrons between the atoms, as in an electride, count as an atom's unless the density has a maximum there.", "The remaining notes are on the crystal's structure and ground state.", "r²SCAN can give a metal moments that are too large, or that the real one lacks, and can choose the wrong order."], "caution": "The crystal's structure or ground state is in some doubt; see the notes after the results.", "structure": {"cell": {"a": 3.839, "b": 4.001, "c": 15.607}, "sites": [["Ti", "2a", 0, 0, 0], ["Ti", "4j", 0.5, 0, 0.3693], ["Pd", "4i", 0, 0, 0.2473], ["Zn", "2c", 0.5, 0.5, 0], ["Zn", "4j", 0.5, 0, 0.127]], "relaxed_in": "r²SCAN", "starting_structure": "a calculated one from the Alexandria database"}, "values": {"mean_charges_e": {"Ti": 1.15, "Pd": -0.78, "Zn": -0.63}, "charges_of_unlike_sites_e": {"Ti1": 0.94, "Ti2": 1.25, "Zn1": -0.97, "Zn2": -0.46}, "mean_basin_volumes_Å3": {"Ti": 11.5, "Pd": 17.8, "Zn": 16.6}}, "ground_state": {"method": "r²SCAN", "program": "our DFT code", "energy_above_hull_meV_per_atom": 46, "magnetic_order": "antiferromagnetic"}, "notes_on_the_results": {"notes": ["The remaining notes are on the crystal's structure and ground state.", "A non-collinear magnetic order, of which none was calculated, is likely to be lower.", "In its magnetic order, a distortion strains the crystal by up to 0.2%, which is averaged out in the structure that is given."]}, "run_times": {"this_property": ["Our DFT code, r²SCAN single point with Bader charges (16 atoms, 400 k-points, spin-polarised): 49 s on 16 vCPUs (AMD EPYC)."]}}